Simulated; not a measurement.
{"formula": "Y7SiS5", "space_group": "Cmcm", "property": "band gap", "method": {"name": "HSE06, without phonons or spin–orbit coupling", "program": "dft", "known_error": "In our tests HSE06 closed several narrow gaps, of up to 0.3 eV, and an optical one of 0.75 eV. A zero can also be false where the real crystal has a lower symmetry."}, "notes": ["The calculation keeps the crystal's symmetry, so it could miss a gap that needs orbitals or charges to order, or atoms to pair."], "structure": {"cell": {"a": 3.939, "b": 12.801, "c": 23.115}, "sites": [["Y", "4c", 0, 0.4661, 0.25], ["Y", "8f", 0, 0.0944, 0.615], ["Y", "8f", 0, 0.1865, 0.1784], ["Y", "8f", 0, 0.3616, 0.5371], ["Si", "4c", 0, 0.8045, 0.25], ["S", "4a", 0, 0, 0], ["S", "8f", 0, 0.2747, 0.0712], ["S", "8f", 0, 0.4527, 0.642]], "relaxed_in": "r²SCAN", "starting_structure": "a calculated one from the Alexandria database"}, "values": {"band_gap_eV": 0.0}, "ground_state": {"method": "r²SCAN", "program": "dft", "energy_above_hull_meV_per_atom": 22, "band_gap_eV": 0.0, "magnetic_order": "none"}, "run_times": {"this_property": ["HSE06 single point with band energies (26 atoms, 20 k-points, bands at 12 k-points): 30 s on 32 vCPUs (Intel Xeon)."]}}